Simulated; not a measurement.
{"material": "amorphous SiO₂/largely crystalline HfO₂ with an oxide layer of 75% Ba and 25% Ag", "family": "dipole layers between amorphous silica and largely crystalline hafnia", "design": {"dopant": "Ba", "codopant": "Ag", "share": 25}, "added_cations_1e14_per_cm2": {"Ag": 1.81, "Ba": 5.44}, "method": "Learned potentials made this structure. NEP89 quenched the two films, and PET-MAD relaxed them, and then, with every mass set to 25 u, melted the middle of the stack at 5000 K, held it at 3200 K for 4.5 ps, cooled it to 1400 K in 9 ps and then to 100 K, and relaxed it. r²SCAN at 500 eV (PAW, Γ point, dipole correction) then relaxed it for up to 12 steps, towards 0.12 eV/Å. Atoms tagged 0 stayed where the potentials put them, and those tagged 2 moved as one body. The undoped stacks' and crystalline oxides' values were calculated beforehand in the DFT code, with the same PAW files. A threshold shift is the vacuum step of a blank, which is the same stack with a layer of HfO₂, less this stack's.", "check_against_measurements": "This method missed its check: for six elements, differences between mean shifts were 0.32 V off, where 0.25 was allowed and predicting no change gives 0.44. That supports a large change's direction, and not its size. The other quantities are unchecked. No measured shift was compared for Ag. No measured shift was compared for Ba.", "limits": "There is no silicon channel, gate metal or fixed charge, and the layer was put at the interface by hand. The potentials have no explicit long-range electrostatics. PET-MAD's energies favour large dipoles more than r²SCAN's do, so it probably exaggerates differences between layers. The slab's free faces can set its gap. The melt's height is fixed by an assumed volume for each oxide, which the added thickness mostly repeats.", "note": "This is one small glass. Its step scatters from glass to glass by 0.6 to 1.2 V, depending on the layer, so only the mean of many is a prediction. A state's shares are as the DFT code divides it among the atoms, and another division would give other shares.", "zero_of_the_shifts": "The blank only adds HfO₂ to HfO₂, which should shift nothing, yet its vacuum step lies 0.26 ± 0.05 V from that of the stack with no layer, for an unknown cause. So the zero of these shifts is unsure by about that much, and those from the blank were mostly more negative than the measured ones.", "threshold_shift_of_all_cells_V": {"mean": -1.365, "standard_error": 0.095, "cells": 126, "mean_from_the_stack_with_no_layer": -1.102}, "r2SCAN": {"vacuum_step_hafnia_less_silica_eV": 1.753, "slab_gap_eV": 2.169, "highest_filled_state_shares": {"Si": 0.0, "O": 0.46, "Hf": 0.03, "Ag": 0.51, "Ba": 0.0}, "lowest_empty_state_shares": {"Si": 0.24, "O": 0.72, "Hf": 0.0, "Ag": 0.01, "Ba": 0.03}, "threshold_shift_V": -3.67, "largest_force_left_eV_per_angstrom": 0.113, "dopants": {"Ag": {"effective_coordination_number": 2.82, "oxygen_bond_angstrom": 2.297, "share_of_its_oxygens_on_Si": 0.0, "share_of_its_oxygens_on_Hf": 1.0}, "Ba": {"effective_coordination_number": 5.64, "oxygen_bond_angstrom": 2.665, "share_of_its_oxygens_on_Si": 0.42, "share_of_its_oxygens_on_Hf": 0.68}}, "Si_O_Si_bridges": 45, "oxygens_on_one_Si": 7, "O_O_bonds": 0}, "structure_from_the_learned_potentials": {"cell_angstrom": [10.5, 10.5, 29.0], "elements": "Si Si O O Si O Si O O O O O Si O O O Si O O O O Si O O Si O O O O O Si O O O O O O Si O O Si O O O Si O O O O O O Si O Si O O O Si O Si Si O Si Si Si Si Si O Si O Si O O O O Hf O Hf O O Hf O O Hf Hf Hf O Hf Hf O Hf O O O O O O O O Hf Hf O O O Hf Hf O Hf O O O O O Hf O O Hf Hf O O O Hf O O O O O Hf O O O Hf Hf O O O O Hf Hf Hf O O O O O O O O Ag Ba Ba Ba Ag O Ba O O Ba Ba", "tags": "111011001010100101001111001110011000111011100111001000000111101000000110222122221111121121111222212122212212221121122211112111211122212211212121111111111111111", "positions_angstrom": [[8.498, 8.386, 11.012], [9.418, 4.986, 12.787], [9.542, 7.614, 9.795], [8.092, 8.083, 7.556], [0.053, 2.295, 8.756], [2.814, 9.81, 14.633], [3.524, 4.917, 7.582], [3.116, 3.634, 6.637], [1.711, 9.714, 9.868], [4.098, 6.416, 5.09], [4.264, 3.362, 11.217], [0.769, 2.7, 5.661], [0.397, 10.472, 10.402], [2.774, 8.664, 6.06], [2.64, 6.227, 7.223], [7.68, 1.502, 9.462], [5.498, 5.743, 5.722], [10.341, 3.125, 10.161], [1.29, 6.825, 5.134], [4.812, 10.078, 5.654], [4.089, 8.648, 10.33], [4.581, 4.797, 10.453], [8.66, 7.831, 12.494], [3.626, 0.77, 10.554], [6.309, 0.128, 5.848], [5.06, 5.32, 7.229], [4.276, 8.194, 13.008], [4.158, 6.064, 11.375], [3.491, 4.759, 9.203], [6.863, 2.955, 7.291], [2.055, 2.389, 6.617], [5.202, 2.132, 9.075], [2.086, 7.572, 11.642], [10.346, 6.828, 7.475], [1.585, 2.335, 8.175], [8.13, 5.674, 8.569], [0.718, 1.159, 11.528], [7.473, 0.83, 10.931], [6.023, 1.361, 11.492], [6.619, 6.899, 5.666], [10.05, 2.308, 11.598], [10.254, 0.746, 9.105], [7.228, 7.273, 10.481], [3.594, 10.123, 8.089], [2.75, 7.057, 5.829], [8.462, 5.049, 11.39], [6.136, 4.849, 10.085], [7.434, 9.725, 10.946], [6.418, 1.572, 5.089], [9.166, 7.465, 5.234], [8.634, 1.552, 11.785], [3.431, 10.082, 6.483], [10.021, 4.987, 5.724], [7.791, 7.989, 5.949], [2.642, 0.963, 6.119], [6.151, 4.342, 5.115], [6.517, 0.387, 7.433], [3.65, 7.668, 11.586], [9.872, 9.516, 11.122], [3.299, 9.927, 9.678], [4.768, 1.9, 10.62], [9.66, 3.036, 7.644], [7.517, 5.717, 10.183], [9.029, 7.041, 8.396], [10.364, 6.546, 5.864], [6.956, 3.012, 5.658], [6.589, 1.735, 8.319], [8.534, 3.008, 5.262], [9.867, 3.431, 6.069], [10.105, 3.401, 12.773], [3.552, 8.386, 14.529], [7.341, 9.453, 5.396], [5.956, 7.403, 23.905], [8.348, 9.152, 21.898], [3.148, 0.402, 23.852], [8.678, 6.127, 16.09], [5.627, 2.153, 22.094], [9.765, 0.399, 22.383], [5.955, 0.403, 23.905], [3.099, 9.154, 21.896], [1.858, 6.862, 16.726], [0.283, 5.799, 12.58], [9.729, 3.886, 20.113], [3.364, 2.143, 19.747], [10.131, 5.564, 19.024], [7.1, 9.152, 23.482], [2.36, 4.955, 16.089], [9.85, 2.06, 18.956], [4.514, 7.403, 22.378], [4.727, 8.263, 15.61], [10.325, 9.223, 19.44], [0.008, 6.261, 17.079], [3.398, 7.363, 17.906], [5.627, 5.652, 22.093], [3.098, 2.154, 21.896], [0.706, 0.399, 23.908], [3.098, 5.656, 21.896], [0.018, 0.204, 15.094], [8.396, 3.904, 23.857], [5.422, 7.285, 17.322], [1.852, 5.65, 23.483], [5.956, 3.904, 23.907], [0.376, 9.151, 22.095], [1.799, 5.337, 18.75], [7.101, 5.652, 23.483], [1.851, 2.15, 23.483], [1.542, 2.335, 19.178], [7.1, 2.152, 23.484], [0.706, 3.901, 23.911], [3.147, 3.902, 23.851], [3.862, 2.844, 17.973], [4.29, 7.455, 20.32], [8.348, 2.154, 21.899], [3.613, 9.183, 19.333], [3.241, 10.417, 17.722], [3.148, 7.403, 23.854], [9.764, 7.4, 22.383], [4.515, 3.904, 22.379], [4.347, 0.43, 20.186], [6.796, 6.669, 16.034], [8.374, 5.513, 18.069], [3.599, 5.746, 19.6], [0.376, 5.65, 22.096], [9.103, 7.923, 15.352], [1.714, 8.835, 19.41], [8.851, 8.815, 18.174], [0.375, 2.151, 22.098], [1.807, 0.094, 16.288], [4.263, 3.914, 20.312], [9.827, 0.438, 20.297], [0.708, 7.4, 23.908], [1.853, 9.149, 23.482], [9.764, 3.9, 22.384], [5.226, 5.637, 18.444], [8.397, 7.403, 23.858], [8.397, 0.401, 23.856], [7.971, 2.039, 18.494], [9.324, 9.654, 16.407], [4.515, 0.404, 22.38], [1.989, 3.404, 17.302], [5.626, 9.153, 22.092], [0.093, 0.315, 17.797], [8.348, 5.655, 21.898], [7.613, 10.357, 15.804], [2.506, 7.145, 14.709], [1.044, 8.671, 16.483], [8.794, 5.12, 14.274], [2.063, 2.083, 15.852], [7.224, 8.917, 19.969], [5.942, 0.839, 17.371], [6.992, 4.096, 19.733], [0.417, 8.554, 13.459], [9.823, 2.254, 15.615], [10.426, 3.424, 17.455], [2.276, 4.542, 13.734], [9.958, 7.254, 20.141], [5.642, 8.897, 18.418], [1.029, 5.947, 10.134], [6.875, 8.664, 14.031]]}, "structure_after_r2SCAN": {"cell_angstrom": [10.5, 10.5, 29.0], "elements": "Si Si O O Si O Si O O O O O Si O O O Si O O O O Si O O Si O O O O O Si O O O O O O Si O O Si O O O Si O O O O O O Si O Si O O O Si O Si Si O Si Si Si Si Si O Si O Si O O O O Hf O Hf O O Hf O O Hf Hf Hf O Hf Hf O Hf O O O O O O O O Hf Hf O O O Hf Hf O Hf O O O O O Hf O O Hf Hf O O O Hf O O O O O Hf O O O Hf Hf O O O O Hf Hf Hf O O O O O O O O Ag Ba Ba Ba Ag O Ba O O Ba Ba", "tags": "111011001010100101001111001110011000111011100111001000000111101000000110222122221111121121111222212122212212221121122211112111211122212211212121111111111111111", "positions_angstrom": [[8.497, 8.356, 10.989], [9.423, 4.934, 12.762], [9.55, 7.61, 9.779], [8.092, 8.083, 7.556], [0.049, 2.266, 8.751], [2.8, 9.787, 14.479], [3.524, 4.917, 7.582], [3.116, 3.634, 6.637], [1.706, 9.688, 9.827], [4.098, 6.416, 5.09], [4.257, 3.315, 11.196], [0.769, 2.7, 5.661], [0.392, 10.434, 10.366], [2.774, 8.664, 6.06], [2.64, 6.227, 7.223], [7.684, 1.488, 9.45], [5.498, 5.743, 5.722], [10.325, 3.075, 10.154], [1.29, 6.825, 5.134], [4.812, 10.078, 5.654], [4.096, 8.588, 10.252], [4.588, 4.75, 10.442], [8.681, 7.754, 12.438], [3.635, 0.714, 10.552], [6.309, 0.128, 5.848], [5.06, 5.32, 7.229], [4.281, 8.172, 12.912], [4.178, 6.028, 11.329], [3.497, 4.713, 9.185], [6.863, 2.955, 7.291], [2.055, 2.389, 6.617], [5.192, 2.103, 9.058], [2.083, 7.534, 11.53], [10.346, 6.828, 7.475], [1.585, 2.335, 8.175], [8.13, 5.674, 8.569], [0.728, 1.123, 11.48], [7.475, 0.79, 10.914], [6.03, 1.333, 11.464], [6.619, 6.899, 5.666], [10.047, 2.248, 11.592], [10.261, 0.708, 9.05], [7.224, 7.239, 10.45], [3.594, 10.123, 8.089], [2.75, 7.057, 5.829], [8.488, 5.005, 11.338], [6.143, 4.796, 10.065], [7.428, 9.688, 10.888], [6.418, 1.572, 5.089], [9.166, 7.465, 5.234], [8.636, 1.493, 11.773], [3.431, 10.082, 6.483], [10.021, 4.987, 5.724], [7.791, 7.989, 5.949], [2.642, 0.963, 6.119], [6.151, 4.342, 5.115], [6.517, 0.387, 7.433], [3.647, 7.618, 11.523], [9.85, 9.507, 11.085], [3.297, 9.88, 9.672], [4.762, 1.854, 10.607], [9.66, 3.036, 7.644], [7.517, 5.682, 10.175], [9.029, 7.041, 8.396], [10.364, 6.546, 5.864], [6.956, 3.012, 5.658], [6.589, 1.735, 8.319], [8.534, 3.008, 5.262], [9.867, 3.431, 6.069], [10.098, 3.34, 12.754], [3.539, 8.36, 14.428], [7.341, 9.453, 5.396], [5.861, 7.356, 23.759], [8.253, 9.104, 21.752], [3.053, 0.355, 23.706], [8.646, 6.084, 16.029], [5.532, 2.105, 21.948], [9.67, 0.351, 22.237], [5.86, 0.356, 23.759], [3.004, 9.106, 21.749], [1.821, 6.842, 16.586], [0.306, 5.709, 12.569], [9.668, 3.823, 19.965], [3.294, 2.103, 19.627], [10.103, 5.508, 18.919], [7.005, 9.104, 23.336], [2.317, 4.915, 15.992], [9.797, 2.005, 18.818], [4.419, 7.355, 22.232], [4.713, 8.246, 15.506], [10.262, 9.145, 19.348], [-0.017, 6.231, 16.973], [3.37, 7.268, 17.762], [5.532, 5.604, 21.947], [3.003, 2.106, 21.75], [0.611, 0.352, 23.762], [3.003, 5.608, 21.75], [-0.049, 0.159, 14.913], [8.301, 3.856, 23.711], [5.386, 7.218, 17.208], [1.757, 5.602, 23.337], [5.86, 3.856, 23.761], [0.282, 9.104, 21.949], [1.746, 5.252, 18.636], [7.006, 5.604, 23.337], [1.756, 2.103, 23.337], [1.478, 2.302, 19.047], [7.006, 2.104, 23.337], [0.611, 3.853, 23.765], [3.052, 3.855, 23.705], [3.791, 2.761, 17.822], [4.212, 7.413, 20.172], [8.253, 2.106, 21.753], [3.541, 9.118, 19.184], [3.192, 10.331, 17.53], [3.053, 7.355, 23.708], [9.669, 7.353, 22.237], [4.42, 3.856, 22.233], [4.246, 0.373, 20.022], [6.756, 6.597, 15.911], [8.336, 5.481, 17.974], [3.556, 5.69, 19.466], [0.281, 5.603, 21.95], [9.059, 7.876, 15.271], [1.638, 8.727, 19.169], [8.817, 8.791, 18.043], [0.28, 2.103, 21.952], [1.757, 0.075, 16.146], [4.197, 3.861, 20.16], [9.778, 0.396, 20.14], [0.613, 7.353, 23.762], [1.758, 9.102, 23.336], [9.669, 3.852, 22.238], [5.216, 5.589, 18.344], [8.302, 7.355, 23.712], [8.302, 0.354, 23.71], [7.928, 1.997, 18.322], [9.28, 9.642, 16.286], [4.42, 0.356, 22.234], [1.926, 3.365, 17.209], [5.531, 9.106, 21.946], [0.084, 0.29, 17.618], [8.253, 5.607, 21.752], [7.564, 10.318, 15.668], [2.521, 7.098, 14.596], [1.013, 8.641, 16.261], [8.74, 5.053, 14.205], [1.982, 2.096, 15.668], [7.14, 8.787, 19.845], [5.879, 0.788, 17.273], [6.944, 4.036, 19.639], [0.427, 8.472, 13.439], [9.718, 2.2, 15.486], [10.367, 3.381, 17.307], [2.242, 4.167, 13.772], [9.892, 7.201, 20.016], [5.575, 8.843, 18.281], [0.996, 5.868, 10.182], [6.858, 8.554, 13.99]]}, "run_times": ["melt and quench of 2 cells with the learned potential PET-MAD, 64 runs (159 atoms): 2,078 to 5,082 s each on 4 vCPUs (AMD EPYC, Intel Xeon).", "r²SCAN relaxation, 126 runs (159 atoms): 127 to 819 s each on 16 vCPUs (AMD EPYC, Intel Xeon).", "HSE06 single point, 4 runs (159 atoms): 568 to 1,014 s each on 16 vCPUs (AMD EPYC, Intel Xeon)."]}